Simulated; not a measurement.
{"material": "amorphous Al₆₂Hf₃₈ oxynitride with 12% N", "family": "amorphous high-κ oxides", "design": {"base": "Hf", "second": "Al", "second_percent": 62, "third": null, "third_percent": 0, "fourth": null, "fourth_percent": 0, "nitrogen": 12}, "nominal_atomic_percent": {"Al": 23.9, "Hf": 14.65, "N": 7.37, "O": 54.08}, "method": "One cell of this glass, which learned potentials quenched from the melt and DFT then relaxed. One cell's values scatter about the glass's. Springs kept the hot anions from pairing. So fast a quench leaves more disorder than a real glass has, and the composition may really crystallise or unmix. VASP then calculated the cells in r²SCAN+rVV10 at one k-point, without spin. A cell counts as relaxed if no force is over 0.15 eV/Å. A learned potential proposes how the ions follow a strain or a field, and directions in which it slides are pinned. That can leave one cell's modulus a fifth too high. The moduli are Voigt's averages, an upper bound. Neighbours are counted within 1.32 times the cation's usual distance to its three nearest anions, and their means are over the cations. The mean bond length averages each kind of bond's median. The formation energy is from the elements' crystals and molecules, whose runs had their own cutoff and k-meshes, with no correction. The electrons' responses are plain r²SCAN's. The spectrum is of independent electrons on a finer mesh, with the empty bands raised by HSE06's shift. Tauc's line is fitted where α is 30,000 to 200,000 per cm, and no gap is given where it ends well below the cells' lowest transitions. The index is at 633 nm, from ε∞ in a finite field, with that spectrum's dispersion.", "check_against_measurements": {"summary": "Against measurements on dense films and bulk glasses of oxides and oxynitrides, this method's mean error, and its root-mean-square error in a change, were: density 1% low and 5% (45 cases); Young's modulus 18% low and 21% (29 cases); index 1% high and 3% (34 cases); dielectric constant κ 3% low and 37% (76 cases); Tauc gap 13% low and 23% (31 cases, and 1 with no value). Over amorphous materials of all sorts, they were 1% high and 2% for 50 bond lengths, and 1% high and 13% for 53 coordination numbers. No formation energy or thermal conductivity was compared.", "properties": {"density": {"bar": "met", "least_change_taken_as_resolved": "12%"}, "Young's modulus": {"bar": "missed, with an error in a change of 21% (23% among films), against a bar of 11% and 64% for predicting no change", "least_change_taken_as_resolved": "26%"}, "refractive index": {"bar": "missed, with an error in a change of 4.1% among films, against a bar of 3.5% and 19% for predicting no change", "least_change_taken_as_resolved": "7%"}, "dielectric constant κ": {"bar": "missed, with an error in a change of 37% (45% among films), against a bar of 15% and 90% for predicting no change", "least_change_taken_as_resolved": "57%"}, "Tauc gap": {"bar": "missed, with an error in a change of 23%, against a bar of 9% and 39% for predicting no change", "least_change_taken_as_resolved": "26%"}, "mean bond length": {"bar": "missed, with an error in a change of 2.7% among films, against a bar of 2% and 22% for predicting no change", "least_change_taken_as_resolved": "4%"}, "mean coordination number": {"bar": "missed, with an error in a change of 13% (15% among films), against a bar of 10% and 69% for predicting no change", "least_change_taken_as_resolved": "17%"}}}, "atoms_in_the_cell": {"Al": 23, "Hf": 14, "N": 7, "O": 52}, "density_g_per_cm3": 6.124, "youngs_modulus_gpa": 169.169, "mean_coordination": 5.081, "mean_bond_length_angstrom": 1.94, "formation_energy_ev_per_atom": -3.174, "static_dielectric_constant": 16.222, "refractive_index": 1.943, "tauc_gap_ev": 4.691, "bulk_modulus_gpa": 140.416, "shear_modulus_gpa": 65.105, "electronic_dielectric_constant": 3.668, "hse06_gap_between_levels_at_gamma_ev": 4.314, "failures": [], "structure_from_the_learned_potential": {"cubic_cell_side_angstrom": 10.341, "positions_angstrom": {"Al": [[5.83, 3.577, 1.886], [8.174, 3.24, 4.687], [9.975, 9.224, 7.018], [5.76, 8.577, 3.115], [5.853, 5.703, 4.689], [0.996, 0.765, 4.815], [8.237, 6.317, 5.741], [7.03, 1.548, 7.209], [4.867, 5.088, 9.792], [9.165, 8.367, 1.228], [4.363, 6.031, 2.355], [2.172, 5.441, 8.109], [8.019, 8.34, 8.684], [8.535, 3.25, 0.471], [6.523, 8.868, 6.32], [1.241, 6.203, 0.844], [7.302, 0.375, 9.951], [1.231, 2.116, 0.082], [7.749, 5.243, 8.556], [8.948, 8.816, 4.334], [4.712, 1.968, 9.57], [6.744, 6.983, 0.707], [4.791, 3.764, 7.357]], "Hf": [[4.435, 8.964, 9.927], [2.758, 8.742, 6.546], [1.078, 3.457, 2.981], [9.207, 1.095, 2.238], [2.044, 8.436, 2.433], [3.334, 0.887, 2.356], [3.758, 3.479, 4.762], [4.885, 6.785, 7.378], [9.916, 3.49, 7.366], [2.036, 1.504, 7.519], [6.125, 1.02, 4.188], [1.27, 6.359, 5.389], [8.886, 5.546, 3.052], [1.13, 9.301, 9.649]], "N": [[2.97, 9.187, 8.54], [0.584, 7.945, 1.017], [7.481, 4.983, 4.483], [2.915, 6.624, 6.902], [3.12, 9.531, 1.063], [9.486, 6.987, 4.498], [7.861, 1.787, 3.579]], "O": [[2.622, 2.141, 3.932], [2.375, 0.28, 5.899], [8.731, 5.391, 7.135], [4.722, 8.498, 6.173], [8.582, 3.851, 9.188], [2.159, 4.735, 4.232], [5.546, 2.603, 5.188], [5.621, 2.342, 8.054], [5.124, 2.024, 2.515], [7.099, 8.986, 4.257], [9.932, 9.975, 5.282], [4.765, 9.991, 3.39], [8.16, 2.737, 6.43], [5.552, 5.659, 1.055], [2.837, 6.5, 1.71], [7.655, 6.701, 9.526], [6.022, 5.0, 8.31], [7.887, 1.609, 0.678], [5.178, 6.983, 3.594], [0.366, 5.232, 2.04], [7.987, 9.138, 0.088], [9.188, 9.446, 2.638], [5.508, 0.437, 10.028], [8.314, 8.468, 6.771], [5.744, 8.295, 1.338], [0.815, 8.007, 6.508], [7.909, 0.608, 8.37], [4.594, 6.901, 9.456], [0.502, 0.501, 0.407], [3.338, 2.914, 6.646], [4.864, 4.542, 3.217], [6.463, 0.311, 6.107], [10.107, 2.839, 1.186], [0.604, 2.169, 6.183], [9.768, 3.989, 4.148], [1.839, 10.182, 3.348], [5.131, 3.405, 0.21], [7.583, 4.123, 1.68], [9.812, 8.454, 8.772], [6.235, 8.539, 8.211], [8.142, 7.013, 1.793], [0.951, 4.873, 6.909], [2.284, 2.513, 1.472], [3.665, 4.532, 8.59], [6.551, 6.886, 5.998], [4.841, 4.987, 5.984], [2.981, 1.703, 9.382], [0.741, 2.711, 8.798], [0.233, 1.695, 3.492], [0.633, 0.079, 7.932], [1.388, 5.686, 9.598], [2.301, 7.647, 4.287]]}}, "structure_relaxed_by_dft": {"cubic_cell_side_angstrom": 10.317, "positions_angstrom": {"Al": [[5.824, 3.563, 1.889], [8.145, 3.225, 4.675], [9.951, 9.202, 7.021], [5.733, 8.554, 3.114], [5.84, 5.691, 4.678], [0.992, 0.773, 4.807], [8.224, 6.298, 5.711], [7.008, 1.547, 7.192], [4.85, 5.065, 9.768], [9.137, 8.35, 1.216], [4.359, 6.016, 2.344], [2.164, 5.403, 8.087], [8.001, 8.323, 8.671], [8.52, 3.252, 0.469], [6.503, 8.843, 6.322], [1.234, 6.183, 0.843], [7.28, 0.385, 9.934], [1.228, 2.136, 0.082], [7.734, 5.228, 8.522], [8.926, 8.812, 4.321], [4.69, 1.96, 9.555], [6.724, 6.968, 0.698], [4.793, 3.752, 7.33]], "Hf": [[4.445, 8.934, 9.881], [2.737, 8.714, 6.497], [1.086, 3.45, 2.993], [9.206, 1.091, 2.213], [2.033, 8.406, 2.432], [3.308, 0.881, 2.343], [3.767, 3.46, 4.737], [4.861, 6.761, 7.348], [9.888, 3.474, 7.338], [2.045, 1.509, 7.501], [6.116, 1.006, 4.179], [1.249, 6.327, 5.371], [8.861, 5.52, 3.024], [1.161, 9.297, 9.643]], "N": [[2.981, 9.175, 8.502], [0.578, 7.921, 1.011], [7.467, 4.967, 4.465], [2.901, 6.594, 6.88], [3.075, 9.508, 1.028], [9.464, 6.982, 4.472], [7.844, 1.777, 3.557]], "O": [[2.605, 2.127, 3.927], [2.378, 0.292, 5.875], [8.719, 5.375, 7.105], [4.708, 8.47, 6.157], [8.561, 3.835, 9.158], [2.184, 4.731, 4.226], [5.566, 2.602, 5.193], [5.596, 2.322, 8.038], [5.095, 2.026, 2.528], [7.077, 8.984, 4.234], [9.91, 9.953, 5.284], [4.736, 9.966, 3.369], [8.136, 2.726, 6.417], [5.545, 5.643, 1.044], [2.827, 6.477, 1.708], [7.636, 6.683, 9.496], [6.008, 4.974, 8.284], [7.863, 1.62, 0.683], [5.158, 6.965, 3.594], [0.369, 5.219, 2.046], [7.943, 9.12, 0.098], [9.172, 9.427, 2.626], [5.492, 0.442, 10.024], [8.286, 8.456, 6.771], [5.715, 8.266, 1.344], [0.803, 7.978, 6.504], [7.897, 0.623, 8.358], [4.569, 6.871, 9.424], [0.493, 0.522, 0.42], [3.34, 2.902, 6.622], [4.87, 4.53, 3.205], [6.444, 0.304, 6.1], [10.09, 2.85, 1.181], [0.604, 2.158, 6.16], [9.752, 3.984, 4.158], [1.817, 10.153, 3.333], [5.112, 3.388, 0.222], [7.571, 4.129, 1.677], [9.789, 8.446, 8.772], [6.206, 8.532, 8.217], [8.121, 6.994, 1.785], [0.958, 4.848, 6.878], [2.283, 2.525, 1.472], [3.653, 4.499, 8.567], [6.545, 6.874, 5.977], [4.824, 4.981, 5.964], [2.955, 1.686, 9.385], [0.745, 2.713, 8.77], [0.228, 1.698, 3.484], [0.651, 0.076, 7.918], [1.376, 5.642, 9.578], [2.309, 7.636, 4.303]]}}, "run_times": ["melt and quench on the learned potential PET-MAD-S 1.6 (with VASP's single points, to correct its pressure), 6 runs (96 to 101 atoms): 5,642 to 6,851 s each on 4 vCPUs (AMD EPYC).", "r²SCAN+rVV10 relaxation in VASP, 6 runs (96 to 101 atoms): 237 to 784 s each on 16 vCPUs (AMD EPYC, Intel Xeon).", "r²SCAN response to a field in VASP, 4 runs (96 to 101 atoms): 1,113 to 1,369 s each on 16 vCPUs (AMD EPYC).", "r²SCAN+rVV10 force constants in VASP, 4 runs (96 to 101 atoms): 445 to 787 s each on 16 vCPUs (AMD EPYC, Intel Xeon).", "r²SCAN+rVV10 elastic constants in VASP, 6 runs (96 to 101 atoms): 666 to 999 s each on 16 vCPUs (AMD EPYC, Intel Xeon).", "HSE06 levels in VASP, 4 runs (96 to 101 atoms): 97 to 173 s each on 16 vCPUs (AMD EPYC, Intel Xeon).", "r²SCAN optical spectrum in VASP, 4 runs (96 to 101 atoms): 537 to 789 s each on 16 vCPUs (AMD EPYC, Intel Xeon)."]}